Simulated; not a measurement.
{"formula": "Rb2Al2SnSi", "space_group": "P4mm", "property": "plasma frequency and Fermi velocity", "method": {"name": "r²SCAN", "program": "The DFT code and BoltzTraP2 26.3.1", "known_error": "In our tests on 28 metals, its plasma frequencies missed the measured ones by 13% in the median and were mostly too high, most of all in the magnets Fe and FeSn, at 1.7 and 2.6 times the measured."}, "notes": ["BoltzTraP2 interpolated the bands from 13500 irreducible k-points. The sums over the Fermi surface are at 300 K, without spin–orbit coupling. The plasma frequency is Drude's, unscreened. All electrons are taken to have one mean free path λ, which isn't calculated. Correlations that make electrons heavier are left out."], "structure": {"cell": {"a": 4.456, "c": 8.925}, "sites": [["Rb", "1a", 0, 0, 0], ["Rb", "1b", 0.5, 0.5, 0.3041], ["Al", "2c", 0.5, 0, 0.6703], ["Sn", "1a", 0, 0, 0.48], ["Si", "1b", 0.5, 0.5, 0.8286]], "relaxed_in": "r²SCAN", "starting_structure": "a calculated one from the Open Quantum Materials Database"}, "values": {"plasma_frequency_eV": 2.45, "rms_fermi_velocity_1e5_m_per_s": 6.3, "resistivity_times_mean_free_path_1e-16_ohm_m2": 55.9, "lowest_plasma_frequency_eV": 0.21, "highest_plasma_frequency_eV": 2.99, "resistivity_times_mean_free_path_along_best_axis_1e-16_ohm_m2": 37.4, "resistivity_times_mean_free_path_along_worst_axis_1e-16_ohm_m2": null}, "ground_state": {"method": "r²SCAN", "program": "dft", "energy_above_hull_meV_per_atom": 46, "magnetic_order": "none"}, "notes_on_the_results": {"notes": ["The plasma frequency is 2.99 eV in the ab plane and 0.21 along c, with a root mean square of 2.45. On their own k-mesh, these sums have 0.17 states per eV and atom at the Fermi level.", "The resistivity times λ is 37.4 × 10⁻¹⁶ Ω m² in the ab plane and 6100 along c, with a harmonic mean of 55.9. A product of over 999 isn't given as a value, since it is only rough, and the k-mesh's noise can make it far too low."]}, "run_times": {"this_property": ["r²SCAN single point with band energies, 2 runs (6 atoms, 294 k-points): 18 s (bands at 56 k-points) and 19 s (bands at 126 k-points) on 4 vCPUs (Intel Xeon).", "r²SCAN single point with band energies, 15 runs (6 atoms, 294 k-points): from 8 s (bands at 320 k-points) to 54 s (bands at 3,375 k-points) on 16 vCPUs (Intel Xeon), summing to 6.0 min.", "BoltzTraP2, band interpolation and Boltzmann transport, 5 runs (6 atoms, 3 bands): from 3 s (126 irreducible k-points) to 27 s (1,903 irreducible k-points) on 4 vCPUs (AMD EPYC), summing to 45 s.", "BoltzTraP2, band interpolation and Boltzmann transport, 2 runs (6 atoms, 3 bands): 2.0 min (5,082 irreducible k-points) and 14 min (13,500 irreducible k-points) on 32 vCPUs.", "Together these used 10 vCPU-hours."]}}